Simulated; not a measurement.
{"formula": "KNaGeO3", "space_group": "Pna2_1", "property": "band gap under pressure", "method": {"name": "r²SCAN, from cells of slightly less and more volume with the shape and atoms relaxed, at 0 K", "program": "dft", "known_error": "In our tests of r²SCAN on nine mostly stiff crystals without moments, the gap's dE/d ln V was on average 1.0 eV from the measured one and its dE/dP 7 meV per GPa, though a soft crystal's error per GPa can be many times that."}, "notes": ["The remaining notes are on the crystal's structure and ground state.", "The gap in r²SCAN is typically 20 to 30% too narrow, by our tests."], "structure": {"cell": {"a": 6.89, "b": 10.643, "c": 4.765}, "sites": [["K", "4a", 0.1153, 0.2351, 0], ["Na", "4a", 0.1221, 0.9175, 0.0165], ["Ge", "4a", 0.1296, 0.5501, 0.9772], ["O", "4a", 0.0839, 0.531, 0.6031], ["O", "4a", 0.1341, 0.7078, 0.0444], ["O", "4a", 0.1633, 0.9614, 0.5352]], "relaxed_in": "r²SCAN", "starting_structure": "a calculated one from the Materials Project"}, "values": {"gap_slope_with_pressure_meV_per_GPa": 73.8, "gap_slope_with_log_volume_eV": -3.66, "least_direct_gap_slope_with_log_volume_eV": -3.69, "hydrostatic_bulk_modulus_GPa": 49.7}, "ground_state": {"method": "r²SCAN", "program": "dft", "energy_above_hull_meV_per_atom": 0, "band_gap_eV": 3.93, "magnetic_order": "none"}, "notes_on_the_results": {"notes": ["With 2% less and more volume (steps of 0.02 in ln V), and the shape and atoms relaxed, the pressure changes by +1.04 and −0.95 GPa, which is a bulk modulus of 49.7 GPa. Each 1% of volume changes a by 0.41%, b by 0.21% and c by 0.38%.", "The r²SCAN gap changes by +74 meV when squeezed and by −73 meV when stretched, so dE/d ln V is −3.66 eV and dE/dP is 73.8 meV per GPa.", "The least direct gap changes by +75 meV when squeezed and by −73 meV when stretched, so its dE/d ln V is −3.69 eV and its dE/dP is 74.3 meV per GPa."]}, "run_times": {"this_property": ["r²SCAN relaxation in a fixed cell, 6 runs (24 atoms, 120 k-points): from 18 s (1 step) to 42 s (5 steps) on 16 vCPUs, summing to 3.3 min.", "r²SCAN single point with band energies, 3 runs (24 atoms, 36 k-points): from 10 s to 12 s (both of those: bands at 28 k-points) on 16 vCPUs (AMD EPYC), summing to 34 s.", "Together these used 61 vCPU-minutes."]}}